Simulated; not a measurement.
{"material": "amorphous Sc₀.₈Zr₀.₂O₁.₆ on monolayer WSe₂", "family": "amorphous insulators on monolayer channels", "design": {"channel": "WSe2", "host": "Sc", "guest": "Zr", "share": 0.2, "nitrogen": 0}, "what": "one periodic stack of amorphous Sc₀.₈Zr₀.₂O₁.₆ and monolayer WSe₂, with two interfaces", "formula": "Sc40W12Zr10H8O84Se24", "method": "A stack is periodic, with one perfect trigonal prismatic sheet of 12 formula units between the two faces of a film of the insulator. The film was melted and quenched alone by the learned potential PET-MAD, with every mass set to 25 u, and four hydrogens on each face, which extra anions balance (two H₂O in an oxide). Restraints kept it within 21 Å, the anions apart, and each hydrogen on an anion near its face. That potential, with D3's dispersion, laid the sheet on the film and set the stack's height. Then r²SCAN+rVV10 relaxed its atoms for up to about eight steps at Γ, and r²SCAN at one other k-point lined up the sheet and the film's middle by the potentials at their atoms. The insulator's edges are medians over 6 cells of the glass alone, which PET-MAD quenched and r²SCAN relaxed. They are from PBE0 with 1/ε∞ of exact exchange, in one snapshot of PET-MAD's zero-point and 300 K vibrations. The sheet is cut from the 2H crystal, as r²SCAN+rVV10 relaxes that. Its edges are the free sheet's in HSE06, each moved as spin–orbit coupling moves r²SCAN's. The code is our DFT code, but for the crystal, the spin–orbit shifts and the glass's ε∞, which are VASP's.", "check_against_measurements": {"summary": "This method failed its check, against 20 barriers for holes by photoemission on MoS₂ and WS₂ of one or more layers. A change of insulator was 1.31 eV off (root mean square), where 0.5 was allowed and predicting no change gives 1.28. The values were 1.0 eV off, and the worst, one each of TiO₂ and ZnO, 2.5 eV. Three changes of channel on silica were 0.95 eV off, against 0.57. Six conduction edges by internal photoemission were from 0.4 eV too low to 1.4 eV too high. These figures are from before hydrogen was tethered to the anions in the melt. The channel's gap, which the barrier for electrons subtracts, is unchecked, as are the density, the permittivity and the bonds.", "properties": {}}, "caveats": ["The barriers rest on the dipoles of the film's faces, which the potential and the assumed amount of hydrogen set, and the standard errors leave that out. The potential feels no long-range field, and nothing keeps a film unpolarised. So a stack's barriers are for the film's middle, between faces whose own can differ by 2 eV. An insulator that is grown on a sheet may meet it quite differently, and its screening of the sheet's gap isn't included.", "A stack has a gap if r²SCAN gives it over 0.3 eV at its one k-point. The others are averaged in, and the mean is unsound if they are the majority.", "By our own rule, a cell is partly crystallised if its cations' strongest Bragg peak is over half a perfect crystal's. Glassy ones have 0.15 to 0.4 of it, and some lie between.", "The hybrid's gaps of these glasses can miss those of real films by about 2 eV either way. Silica's is 9.9 eV against a measured 8.9 (Afanas'ev and Stesmans, 2000).", "The quick quench leaves defects in some films, such as molecules of water, or silicon with under four anions."], "this_stack": {"electron_barrier_ev": 1.545, "hole_barrier_ev": 2.441, "r2scan_gap_at_one_k_point_ev": 2.245}, "mean_of_all_stacks": {"electron_barrier_ev": 1.737, "hole_barrier_ev": 2.249, "percent_with_a_gap": 100.0}, "partly_crystallised": false, "strongest_bragg_peak_of_the_cations": 0.213, "closest_pair_across_without_hydrogen": {"atoms": "Se–O", "angstrom": 3.03}, "hydrogens_on_no_anion": 0, "quench_ps": 14.7, "structure_from_learned_potential": {"lattice_angstrom": [[11.424, 0.0, 0.0], [-5.712, 9.894, 0.0], [0.0, 0.0, 23.701]], "sites_fractional": [["W", 0.1917, 0.6522, 0.0712], ["Se", 0.8577, 0.3178, 0.0001], ["Se", 0.8587, 0.3213, 0.1395], ["W", 0.3577, 0.9853, 0.0717], ["Se", 0.0265, 0.6537, 0.0006], ["Se", 0.0239, 0.6511, 0.1409], ["W", 0.191, 0.1518, 0.0723], ["Se", 0.858, 0.8189, 0.0017], ["Se", 0.858, 0.8169, 0.1424], ["W", 0.3576, 0.4851, 0.0723], ["Se", 0.0237, 0.1501, 0.0021], ["Se", 0.0249, 0.1536, 0.1424], ["W", 0.5244, 0.8179, 0.0723], ["Se", 0.1924, 0.4854, 0.001], ["Se", 0.1902, 0.4854, 0.1419], ["W", 0.5248, 0.3197, 0.0717], ["Se", 0.1911, 0.9854, 0.0021], ["Se", 0.1912, 0.9851, 0.1419], ["W", 0.6907, 0.6516, 0.0717], ["Se", 0.3568, 0.3181, 0.0024], ["Se", 0.3585, 0.3186, 0.1426], ["W", 0.8587, 0.9847, 0.0731], ["Se", 0.5235, 0.6511, 0.0021], ["Se", 0.5245, 0.6517, 0.1423], ["W", 0.6918, 0.1518, 0.0712], ["Se", 0.3595, 0.8196, 0.0014], ["Se", 0.3572, 0.8187, 0.1419], ["W", 0.8584, 0.4867, 0.0699], ["Se", 0.5245, 0.1524, 0.0015], ["Se", 0.5257, 0.1527, 0.1413], ["W", 0.0249, 0.8185, 0.0717], ["Se", 0.6901, 0.4861, 0.0007], ["Se", 0.6926, 0.4855, 0.141], ["W", 0.0252, 0.3191, 0.0709], ["Se", 0.6938, 0.9832, 0.0035], ["Se", 0.6908, 0.9858, 0.1424], ["O", 0.849, 0.9622, 0.8592], ["O", 0.4008, 0.1423, 0.549], ["O", 0.3143, 0.5772, 0.7617], ["Sc", 0.1918, 0.0796, 0.5899], ["Sc", 0.4207, 0.0626, 0.7508], ["Sc", 0.5587, 0.4199, 0.6915], ["O", 0.469, 0.9571, 0.5816], ["O", 0.1724, 0.3729, 0.697], ["O", 0.7455, 0.5245, 0.3848], ["O", 0.7175, 0.9585, 0.4543], ["O", 0.1132, 0.6279, 0.337], ["O", 0.1236, 0.4728, 0.5415], ["Sc", 0.621, 0.5648, 0.3373], ["Sc", 0.1047, 0.2813, 0.5095], ["Sc", 0.0666, 0.3977, 0.6293], ["O", 0.432, 0.3717, 0.7709], ["O", 0.7533, 0.1157, 0.8022], ["Sc", 0.3099, 0.9383, 0.528], ["Sc", 0.7992, 0.2564, 0.7297], ["O", 0.0269, 0.7965, 0.378], ["Sc", 0.499, 0.0476, 0.3876], ["Zr", 0.834, 0.773, 0.8466], ["Sc", 0.8118, 0.142, 0.4101], ["O", 0.9681, 0.7374, 0.5178], ["O", 0.1625, 0.6201, 0.8453], ["Zr", 0.9303, 0.6914, 0.303], ["Sc", 0.0915, 0.8559, 0.7304], ["Sc", 0.2525, 0.2234, 0.7105], ["O", 0.4955, 0.9305, 0.7853], ["O", 0.7346, 0.9895, 0.5792], ["O", 0.5773, 0.3616, 0.612], ["O", 0.7701, 0.385, 0.8565], ["Sc", 0.8911, 0.6583, 0.4383], ["Sc", 0.3671, 0.5073, 0.4103], ["Sc", 0.9088, 0.0486, 0.6276], ["Sc", 0.3219, 0.2179, 0.8326], ["O", 0.9839, 0.9505, 0.573], ["O", 0.3978, 0.9188, 0.4578], ["O", 0.6848, 0.6819, 0.5551], ["O", 0.7414, 0.5913, 0.6687], ["O", 0.7781, 0.841, 0.6508], ["O", 0.5431, 0.1715, 0.3192], ["Zr", 0.4926, 0.5756, 0.8141], ["Sc", 0.2418, 0.7592, 0.4076], ["O", 0.7028, 0.6056, 0.7955], ["O", 0.5981, 0.0118, 0.8997], ["O", 0.002, 0.7626, 0.6613], ["O", 0.2571, 0.3157, 0.4412], ["Sc", 0.6235, 0.9528, 0.7173], ["O", 0.8238, 0.7959, 0.4414], ["Zr", 0.6249, 0.0159, 0.52], ["O", 0.6936, 0.8594, 0.7691], ["O", 0.1512, 0.3929, 0.351], ["O", 0.249, 0.0702, 0.7704], ["O", 0.8222, 0.3294, 0.3688], ["O", 0.2099, 0.6023, 0.6511], ["O", 0.6458, 0.9983, 0.353], ["Sc", 0.6095, 0.7887, 0.6005], ["O", 0.2029, 0.1346, 0.8943], ["Sc", 0.1737, 0.9479, 0.3308], ["O", 0.1947, 0.0103, 0.4936], ["Sc", 0.8679, 0.7397, 0.5987], ["Sc", 0.7594, 0.8734, 0.3732], ["Sc", 0.0224, 0.4538, 0.3918], ["O", 0.2833, 0.4212, 0.8482], ["Zr", 0.3623, 0.5588, 0.6769], ["O", 0.5248, 0.7997, 0.5232], ["O", 0.3194, 0.9129, 0.3518], ["O", 0.9964, 0.6537, 0.7591], ["O", 0.4449, 0.5464, 0.4904], ["O", 0.9942, 0.3015, 0.4396], ["O", 0.5667, 0.3819, 0.4995], ["Sc", 0.7176, 0.3904, 0.5562], ["O", 0.0117, 0.2259, 0.5865], ["Sc", 0.4267, 0.2628, 0.3312], ["Sc", 0.8947, 0.554, 0.6862], ["Sc", 0.6349, 0.4011, 0.8108], ["Sc", 0.3343, 0.6327, 0.5225], ["O", 0.2255, 0.7378, 0.5502], ["O", 0.4617, 0.2148, 0.4111], ["Sc", 0.3553, 0.2215, 0.4798], ["Sc", 0.6298, 0.7299, 0.4775], ["Sc", 0.7455, 0.7335, 0.7212], ["O", 0.5933, 0.1075, 0.6953], ["O", 0.7828, 0.7444, 0.3125], ["O", 0.8757, 0.5144, 0.268], ["O", 0.6719, 0.2017, 0.5681], ["O", 0.0736, 0.8424, 0.265], ["Zr", 0.0302, 0.5922, 0.5301], ["Sc", 0.6686, 0.3456, 0.4343], ["Zr", 0.7283, 0.3304, 0.294], ["O", 0.3876, 0.3978, 0.6541], ["Zr", 0.6311, 0.8943, 0.8496], ["O", 0.5081, 0.4252, 0.8713], ["O", 0.9329, 0.6894, 0.8753], ["O", 0.2176, 0.1384, 0.3384], ["O", 0.2672, 0.9619, 0.6197], ["O", 0.4188, 0.1928, 0.6881], ["O", 0.4442, 0.7193, 0.8438], ["O", 0.1095, 0.0904, 0.6634], ["Sc", 0.903, 0.045, 0.78], ["O", 0.6565, 0.1571, 0.4511], ["O", 0.5037, 0.1892, 0.8219], ["O", 0.4235, 0.5977, 0.594], ["O", 0.9129, 0.3834, 0.6704], ["O", 0.8338, 0.4626, 0.4847], ["O", 0.8403, 0.096, 0.7029], ["Sc", 0.4659, 0.4468, 0.5656], ["Sc", 0.3235, 0.7478, 0.7889], ["O", 0.2857, 0.6207, 0.4351], ["O", 0.2761, 0.855, 0.7264], ["Sc", 0.9931, 0.9319, 0.4899], ["O", 0.104, 0.2019, 0.7827], ["Zr", 0.5005, 0.141, 0.6193], ["Sc", 0.6624, 0.176, 0.8576], ["O", 0.0272, 0.1069, 0.4653], ["O", 0.4241, 0.4341, 0.3466], ["O", 0.7525, 0.1875, 0.2544], ["Sc", 0.1016, 0.1969, 0.3868], ["O", 0.5975, 0.4076, 0.2867], ["O", 0.5383, 0.6067, 0.723], ["O", 0.6431, 0.7154, 0.8737], ["O", 0.0576, 0.6217, 0.4428], ["O", 0.4817, 0.7955, 0.6691], ["O", 0.5761, 0.6841, 0.3926], ["O", 0.714, 0.3865, 0.7353], ["O", 0.2748, 0.2796, 0.5494], ["O", 0.8938, 0.5414, 0.5935], ["Zr", 0.1402, 0.393, 0.7816], ["Sc", 0.9567, 0.5526, 0.8311], ["O", 0.9675, 0.385, 0.7859], ["Sc", 0.3044, 0.8057, 0.6404], ["O", 0.9084, 0.0649, 0.3616], ["O", 0.9287, 0.8687, 0.7686], ["H", 0.151, 0.6258, 0.301], ["H", 0.6647, 0.035, 0.3148], ["H", 0.1837, 0.4116, 0.3129], ["H", 0.8325, 0.1968, 0.2369], ["H", 0.2718, 0.4193, 0.8886], ["H", 0.1078, 0.0977, 0.9012], ["H", 0.5452, 0.4556, 0.9086], ["H", 0.2019, 0.6229, 0.8816]]}, "structure_after_r2scan": {"lattice_angstrom": [[11.424, 0.0, 0.0], [-5.712, 9.894, 0.0], [0.0, 0.0, 23.701]], "sites_fractional": [["W", 0.218, 0.6321, 0.076], ["Se", 0.8848, 0.2981, 0.0047], ["Se", 0.8857, 0.3004, 0.1451], ["W", 0.3843, 0.9642, 0.0759], ["Se", 0.0525, 0.6322, 0.0048], ["Se", 0.0506, 0.631, 0.1465], ["W", 0.2185, 0.1317, 0.0767], ["Se", 0.8839, 0.7983, 0.006], ["Se", 0.8847, 0.7963, 0.1475], ["W", 0.3846, 0.4648, 0.0773], ["Se", 0.0499, 0.1288, 0.0067], ["Se", 0.0513, 0.1317, 0.1473], ["W", 0.5509, 0.7976, 0.0766], ["Se", 0.2188, 0.4652, 0.0058], ["Se", 0.2165, 0.4651, 0.1467], ["W", 0.5525, 0.3001, 0.0772], ["Se", 0.2177, 0.9654, 0.0055], ["Se", 0.2185, 0.9644, 0.1464], ["W", 0.7175, 0.6314, 0.0766], ["Se", 0.3857, 0.2987, 0.0071], ["Se", 0.3851, 0.2979, 0.1479], ["W", 0.8839, 0.9635, 0.0775], ["Se", 0.5499, 0.6304, 0.0063], ["Se", 0.552, 0.632, 0.1476], ["W", 0.7185, 0.1309, 0.076], ["Se", 0.3851, 0.7979, 0.0052], ["Se", 0.3842, 0.798, 0.1468], ["W", 0.8848, 0.4662, 0.0752], ["Se", 0.5514, 0.1336, 0.0067], ["Se", 0.5518, 0.1312, 0.1465], ["W", 0.0515, 0.7978, 0.076], ["Se", 0.7172, 0.4659, 0.0055], ["Se", 0.7199, 0.4661, 0.1472], ["W", 0.0515, 0.2977, 0.0757], ["Se", 0.7187, 0.9629, 0.0066], ["Se", 0.7169, 0.9642, 0.1475], ["O", 0.8418, 0.9696, 0.8565], ["O", 0.3706, 0.136, 0.5533], ["O", 0.3053, 0.5875, 0.7589], ["Sc", 0.18, 0.0814, 0.5978], ["Sc", 0.4159, 0.0667, 0.7483], ["Sc", 0.5471, 0.4242, 0.692], ["O", 0.4499, 0.9615, 0.5821], ["O", 0.1636, 0.3795, 0.6963], ["O", 0.7232, 0.5259, 0.389], ["O", 0.7048, 0.9596, 0.4542], ["O", 0.1453, 0.6395, 0.3391], ["O", 0.1123, 0.4738, 0.5407], ["Sc", 0.6118, 0.5678, 0.335], ["Sc", 0.0943, 0.2841, 0.5082], ["Sc", 0.0577, 0.4025, 0.6285], ["O", 0.4224, 0.3673, 0.771], ["O", 0.7479, 0.1243, 0.8008], ["Sc", 0.2873, 0.9379, 0.5265], ["Sc", 0.7914, 0.2621, 0.7286], ["O", 0.0098, 0.789, 0.3709], ["Sc", 0.4972, 0.0551, 0.3869], ["Zr", 0.8266, 0.7802, 0.8455], ["Sc", 0.8108, 0.1476, 0.4122], ["O", 0.9714, 0.7499, 0.5138], ["O", 0.1592, 0.6307, 0.8434], ["Zr", 0.9202, 0.7063, 0.2947], ["Sc", 0.0825, 0.8641, 0.7299], ["Sc", 0.239, 0.2286, 0.7139], ["O", 0.4911, 0.939, 0.782], ["O", 0.7175, 0.994, 0.5791], ["O", 0.5657, 0.3616, 0.6128], ["O", 0.7691, 0.397, 0.8569], ["Sc", 0.8822, 0.6634, 0.435], ["Sc", 0.3641, 0.5094, 0.4106], ["Sc", 0.8921, 0.0519, 0.6246], ["Sc", 0.3366, 0.2206, 0.8331], ["O", 0.9823, 0.9618, 0.5703], ["O", 0.4082, 0.9337, 0.4624], ["O", 0.6899, 0.6987, 0.5511], ["O", 0.7211, 0.5875, 0.6663], ["O", 0.7695, 0.8472, 0.6485], ["O", 0.5388, 0.1752, 0.3178], ["Zr", 0.4818, 0.5828, 0.8142], ["Sc", 0.2405, 0.7606, 0.4108], ["O", 0.7005, 0.6129, 0.7939], ["O", 0.6072, 0.0219, 0.9006], ["O", 0.9651, 0.7675, 0.6679], ["O", 0.2483, 0.316, 0.4405], ["Sc", 0.6162, 0.9568, 0.7135], ["O", 0.8202, 0.8059, 0.4382], ["Zr", 0.6028, 0.0133, 0.5158], ["O", 0.6889, 0.867, 0.765], ["O", 0.1405, 0.3879, 0.3464], ["O", 0.2447, 0.0731, 0.7748], ["O", 0.8162, 0.3362, 0.3689], ["O", 0.2052, 0.6067, 0.6458], ["O", 0.6433, 0.004, 0.3523], ["Sc", 0.6023, 0.7917, 0.5982], ["O", 0.2237, 0.2162, 0.896], ["Sc", 0.1688, 0.9489, 0.3323], ["O", 0.1925, 0.0105, 0.4746], ["Sc", 0.866, 0.7508, 0.5939], ["Sc", 0.7475, 0.8784, 0.3693], ["Sc", 0.0195, 0.4595, 0.3856], ["O", 0.2748, 0.4495, 0.8485], ["Zr", 0.356, 0.5636, 0.676], ["O", 0.5131, 0.7993, 0.5228], ["O", 0.3143, 0.9174, 0.3567], ["O", 0.9931, 0.6612, 0.758], ["O", 0.4422, 0.5474, 0.49], ["O", 0.9926, 0.3131, 0.4372], ["O", 0.553, 0.3768, 0.5022], ["Sc", 0.7111, 0.402, 0.5573], ["O", 0.0038, 0.2302, 0.5865], ["Sc", 0.4223, 0.2657, 0.3295], ["Sc", 0.8801, 0.5591, 0.6861], ["Sc", 0.6356, 0.4126, 0.811], ["Sc", 0.3261, 0.6298, 0.5232], ["O", 0.2204, 0.7369, 0.5418], ["O", 0.4576, 0.2214, 0.4103], ["Sc", 0.3408, 0.2166, 0.4776], ["Sc", 0.6251, 0.738, 0.4752], ["Sc", 0.7443, 0.7396, 0.7184], ["O", 0.5849, 0.1143, 0.6929], ["O", 0.7692, 0.7509, 0.3082], ["O", 0.8778, 0.5216, 0.2729], ["O", 0.6602, 0.2092, 0.5635], ["O", 0.0746, 0.8575, 0.2624], ["Zr", 0.0215, 0.594, 0.5264], ["Sc", 0.6593, 0.3502, 0.4359], ["Zr", 0.7261, 0.3341, 0.2937], ["O", 0.3731, 0.3954, 0.6556], ["Zr", 0.6263, 0.9034, 0.8463], ["O", 0.4987, 0.4295, 0.8688], ["O", 0.9298, 0.7016, 0.8747], ["O", 0.2133, 0.1398, 0.3386], ["O", 0.2105, 0.9239, 0.6114], ["O", 0.389, 0.1773, 0.6828], ["O", 0.4379, 0.7308, 0.8401], ["O", 0.0931, 0.0852, 0.6699], ["Sc", 0.8968, 0.0508, 0.7773], ["O", 0.6536, 0.1633, 0.4497], ["O", 0.508, 0.1956, 0.8217], ["O", 0.4213, 0.5964, 0.5935], ["O", 0.9027, 0.391, 0.6689], ["O", 0.8241, 0.4736, 0.4856], ["O", 0.8306, 0.1029, 0.7003], ["Sc", 0.4485, 0.4377, 0.5646], ["Sc", 0.316, 0.7575, 0.7863], ["O", 0.2837, 0.6225, 0.437], ["O", 0.2704, 0.8644, 0.7219], ["Sc", 0.9914, 0.9402, 0.4857], ["O", 0.0941, 0.2126, 0.782], ["Zr", 0.4992, 0.1496, 0.6172], ["Sc", 0.6679, 0.188, 0.8594], ["O", 0.0108, 0.1114, 0.4637], ["O", 0.4166, 0.4352, 0.3456], ["O", 0.7521, 0.1853, 0.2594], ["Sc", 0.0969, 0.2003, 0.3839], ["O", 0.5963, 0.4129, 0.2861], ["O", 0.5298, 0.6085, 0.7235], ["O", 0.6336, 0.7221, 0.871], ["O", 0.0472, 0.6209, 0.4386], ["O", 0.4742, 0.7985, 0.6666], ["O", 0.5674, 0.6886, 0.3909], ["O", 0.7021, 0.3893, 0.7342], ["O", 0.2604, 0.2791, 0.5483], ["O", 0.8923, 0.5579, 0.5927], ["Zr", 0.1314, 0.404, 0.7809], ["Sc", 0.9549, 0.5645, 0.8315], ["O", 0.9575, 0.3938, 0.7844], ["Sc", 0.2939, 0.809, 0.6366], ["O", 0.9022, 0.0683, 0.3612], ["O", 0.9232, 0.8769, 0.7688], ["H", 0.1942, 0.651, 0.3047], ["H", 0.669, 0.0476, 0.3149], ["H", 0.1799, 0.4109, 0.3093], ["H", 0.8336, 0.1868, 0.2483], ["H", 0.2582, 0.3767, 0.8755], ["H", 0.1281, 0.1525, 0.8978], ["H", 0.5211, 0.4542, 0.9082], ["H", 0.2032, 0.6146, 0.8748]]}, "definitions": "The barrier for holes is the channel's valence edge less the insulator's, and that for electrons is the insulator's conduction edge less the channel's. By our own rule, the glass's valence edge passes over one filled level for every 20 anions, which in oxides usually puts it 0.2 to 0.7 eV under the highest, and with nitrogen can put it further. Its conduction edge passes over up to as many empty levels that are spread over fewer than ten atoms.", "run_times": ["r²SCAN and HSE06 on the channel in our DFT code, 2 runs (3 to 12 atoms): 24 to 45 s each on 16 vCPUs (AMD EPYC, Intel Xeon).", "melt, quench and vibrations of the glass with PET-MAD, 6 runs (104 atoms): 4,457 to 4,699 s each on 4 vCPUs (AMD EPYC).", "r²SCAN relaxation of the glass in our DFT code, 6 runs (104 atoms): 127 to 470 s each on 16 vCPUs (AMD EPYC, Intel Xeon).", "levels of the glass in our DFT code, once with HSE06 and twice with dielectric-dependent PBE0, 6 runs (104 atoms): 220 to 714 s each on 16 vCPUs (AMD EPYC, Intel Xeon).", "melt and quench of the film with PET-MAD, 16 runs (142 atoms): 1,875 to 2,496 s each on 4 vCPUs (AMD EPYC).", "relaxation of the sheet on the film with PET-MAD and D3, 16 runs (178 atoms): 267 to 753 s each on 4 vCPUs (AMD EPYC, Intel Xeon).", "r²SCAN+rVV10 relaxation of the stack in our DFT code, 16 runs (178 atoms): 90 to 401 s each on 16 vCPUs (AMD EPYC, Intel Xeon)."]}